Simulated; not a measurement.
{"formula": "Ni2HfGa", "space_group": "Fm-3m", "property": "relaxed structure and ground state", "method": {"name": "LAK", "program": "VASP 6.6.1", "in_general": "The crystal is relaxed with density functional theory in VASP, a plane-wave PAW code, using LAK, a meta-GGA functional, with spin. DFT starts from a learned potential's guess (PET-MAD or PET-OMat) where that lies near the starting structure, and from the starting structure too where the guess goes far. A few collinear magnetic orders are tried wherever a moment survives, and the relaxation keeps the starting symmetry unless such an order lowers it. All this is at 0 K, for perfectly ordered crystals, without zero-point energy, spin–orbit coupling, a Hubbard U or long-range dispersion forces. VASP gives the energies, forces and stresses, and our own optimiser moves the atoms and the cell, with the stress corrected for the finite cutoff."}, "structure": {"cell": {"a": 6.106}, "sites": [["Ni", "8c", 0.25, 0.25, 0.25], ["Hf", "4a", 0, 0, 0], ["Ga", "4b", 0.5, 0.5, 0.5]], "relaxed_in": "LAK", "starting_structure": "a measured one from the Crystallography Open Database", "before_relaxation": {"space_group": "Fm-3m", "cell": {"a": 6.045}, "sites": [["Ni", "8c", 0.25, 0.25, 0.25], ["Hf", "4a", 0, 0, 0], ["Ga", "4b", 0.5, 0.5, 0.5]]}}, "values": {"volume_Å3_per_atom": 14.23, "density_g_per_cm3": 10.67, "formation_energy_eV_per_atom": -0.471, "band_gap_eV": 0.0, "magnetic_order": "none"}, "measured": ["Measured at an unlisted temperature: a = 6.045 Å (Materials Letters 1, 90, 1983; COD 1523077). The relaxed volume is 3.1% larger."], "notes_on_the_results": {"notes": ["Relaxed Ni₂HfGa: space group Fm-3m, 4 atoms in the primitive cell, 14.23 Å³ per atom, 10.67 g/cm³", "Neighbours: Ni has 4 Ga at 2.64 Å, 4 Hf at 2.64 Å and 6 Ni at 3.05 Å. Hf has 8 Ni at 2.64 Å and 6 Ga at 3.05 Å. Ga has 8 Ni at 2.64 Å and 6 Hf at 3.05 Å.", "Formation energy: −0.471 eV per atom, from ferromagnetic fcc Ni (space group Fm-3m), hcp Hf (space group P6_3/mmc) and α-Ga (space group Cmce).", "Magnetism: no moments.", "This is the lowest state found from two collinear starts. On the structure relaxed from parallel spins, rougher runs with fewer k-points give the states these energies in meV per Ni: parallel (0.2 μB on Ni), −1.6; no moments, 0. With each relaxed and with the full k-points, none of them keeps its moments.", "Band gap (LAK): none, so it is a metal. The density of states at the Fermi level, averaged over about 0.1 eV, is 0.68 per eV per atom."]}, "run_times": {"this_calculation": ["VASP, LAK single point, 3 runs (4 atoms, light settings): from 68 s (5×5×5 k-mesh, spin-polarised) to 1.9 min (432 k-points, spin-polarised) on 4 vCPUs (AMD EPYC), summing to 4.3 min.", "The learned potential PET-OMat, finite-difference Hessian to precondition DFT's relaxation, 5 runs (4 atoms): 9 to 13 s each on 4 vCPUs (AMD EPYC), summing to 55 s.", "VASP, LAK relaxation, 2 runs (4 atoms, 7×7×7 k-mesh, spin-polarised, 3 steps): 3.6 to 9.2 min each on 4 vCPUs (AMD EPYC).", "VASP, LAK relaxation, 3 runs (4 atoms, 2,000 k-points, 3 steps): from 2.5 min to 7.5 min (spin-polarised) on 16 vCPUs, summing to 14 min.", "VASP, LAK single point with band energies (4 atoms, 9×9×9 k-mesh, bands at 72 k-points): 3.8 min on 4 vCPUs (AMD EPYC).", "Together these used 5.3 vCPU-hours."]}}